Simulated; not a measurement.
{"formula": "Li2CuO2", "space_group": "C2/m", "property": "magnetic ground state among collinear orders", "method": {"name": "r²SCAN+U (U = 3 eV on Cu)", "program": "dft", "known_error": "It can choose the wrong order, or give one to a crystal that really has none, and on three antiferromagnets of divalent Cu in our tests, r²SCAN with a U made the strongest coupling 1.3 to 1.9 times the measured one. Its competing phases and elements may have used one too. Put on one zero, their energies agreed within 0.13 meV per atom in nine of ten, but about one magnetic run in fifty ended in another state."}, "notes": ["The moments are spins alone, and a site's is that within a sphere whose radius is about 0.4 of its atom's shortest bond.", "A real form can lie above another if it is made at high pressure or temperature. DFT can also misrank two forms, as r²SCAN puts rutile above anatase, and hcp Co above bcc.", "In our tests on ten oxides and oxychlorides of divalent Cu, the gap in r²SCAN with a U missed measured ones by 0.4 eV on average, and was from 1.0 too narrow to 0.4 too wide."], "caution": "Some of these results are doubtful; see the notes after them.", "values": {"magnetic_order": "antiferromagnetic", "kind_of_order_is_decided_in_this_method": true, "net_moment_μB_per_formula_unit": 0.0, "site_moments_μB": {"Cu": [0.66, -0.66], "O": [0.17, -0.17]}, "list_of_orders": [{"order": "the ground state's order (spins opposed in none of the Cu–Cu pairs at 2.83 Å, all at 3.44 Å, none at 5.25 Å and all at 5.28 Å)", "energy_meV_per_magnetic_atom": -4.8}, {"order": "spins opposed in none of the Cu–Cu pairs at 2.83 Å, none at 3.44 Å, all at 5.25 Å and none at 5.28 Å", "energy_meV_per_magnetic_atom": -4.0}, {"order": "spins opposed in half of the Cu–Cu pairs at 2.83 Å, 1/4 at 3.44 Å, none at 5.25 Å and 3/4 at 5.28 Å", "energy_meV_per_magnetic_atom": -2.9}, {"order": "spins opposed in half of the Cu–Cu pairs at 2.83 Å, 1/4 at 3.44 Å, all at 5.25 Å and 3/4 at 5.28 Å", "energy_meV_per_magnetic_atom": -2.3}, {"order": "parallel spins", "energy_meV_per_magnetic_atom": 0}, {"order": "spins opposed in all of the Cu–Cu pairs at 2.83 Å, half at 3.44 Å, all at 5.25 Å and half at 5.28 Å", "energy_meV_per_magnetic_atom": 13.9}]}, "measured": ["Measured on Li2CuO2 (Immm): saturation moment per atom 0.198 μB (single crystal, in a saturating field, 1.45 K, pulsed-field magnetization to 60 T)."], "structure": {"cell": {"a": 6.26, "b": 2.833, "c": 5.245, "beta": 102.38}, "sites": [["Li", "4i", 0.3275, 0, 0.3579], ["Cu", "2a", 0, 0, 0], ["O", "4i", 0.3902, 0, 0.7448]], "relaxed_in": "r²SCAN+U (U = 3 eV on Cu)", "starting_structure": "a calculated one from the Materials Project"}, "ground_state": {"method": "r²SCAN+U", "program": "dft", "energy_above_hull_meV_per_atom": 27}, "notes_on_the_results": {"notes": ["By their coarse meshes of k-points, the list's energies can be several meV off.", "The crystal lies 27 meV per atom above another structure of this formula, a measured one (COD 1006072) in space group Immm.", "Spins are parallel out to 2.83 Å, and opposed in all of the Cu–Cu pairs at 3.44 Å. The spins form alternating (100) layers, 3.1 Å apart.", "This is the lowest state found from nine collinear starts. The list's distances and energies, per Cu, are from rougher runs with fewer k-points, on the structure relaxed from parallel spins. With the full k-points, and relaxed only where that promised a gain, this state lies 4.8 meV per Cu below parallel spins. Relaxing this order promised next to no gain, so its structure is the one to which the parallel start relaxed. In rougher runs, whose k-points may differ, another magnetic order lies only 1.9 meV per Cu above the one that is given, and has a gap in r²SCAN+U that is about 0.3 eV wider. The list leaves out further states, from −2.2 up.", "By our own fit to the orders' energies, the couplings compete. So a non-collinear order, which this search leaves out, may be lower.", "The electrons with a U may settle in several states, and this is the lowest that a search found in this cell."]}}